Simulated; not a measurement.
{"formula": "K2TlPaTe4", "space_group": "P2/m", "property": "relaxed structure and formation energy", "method": {"name": "r²SCAN+rVV10", "program": "dft", "known_error": "On compounds of Pa to Cm in our tests, with or without rVV10, it missed over 50 measured formation enthalpies by 0.07 to 0.08 eV per atom and 147 volumes by 2.2% on average. Its competing phases and elements may have used any of our builds. Put on one zero, their energies agreed within 0.13 meV per atom in nine of ten, but about one magnetic run in fifty ended in another state."}, "notes": ["A learned potential took the relaxation's first steps, and DFT finished it. No distortion of lower symmetry was looked for, except any that an order of spins or orbitals brings, so the crystal may be unstable against one.", "The values with spin–orbit coupling rest on a further run, with no atom moved. All the others leave it out. With Pa to Cm we haven't tested the coupling's effect on the formation energy against measurement, and it can differ much between functionals and between programs.", "The hull is built from a list of measured and predicted phases of these elements, in the same method. Most of those were relaxed by a learned potential and then loosely by DFT, which in a few left the potential's cell as it was.", "In our tests the cohesive energies of Th to Cm missed by up to 1 eV per atom.", "Without spin–orbit coupling, which lowers free atoms of Tl, Pb, Bi and Po, the cohesive energy is too high.", "A label such as K1 counts that element's sites, in the structure's order.", "The formation energy is relative to bcc K, hcp Tl, tetragonal Pa and trigonal Te.", "Our list of phases has no other structure of this formula, so none was compared.", "Few compounds of Pa have been made, so a missing competing phase is likelier than usual.", "Protactinium has no stable isotope, so this crystal is radioactive.", "Its two gaps alone don't show whether spin–orbit coupling has inverted the bands.", "Without spin–orbit coupling, a narrow gap in r²SCAN+rVV10 of a compound of Sb, Te, Hg or Tl can be too wide as well as too narrow.", "With spin–orbit coupling a gap in r²SCAN+rVV10 is usually too narrow, unless the bands are inverted, so it needn't be nearer the real one than the gap without."], "caution": "Some of these results are doubtful; see the notes after them.", "values": {"formation_energy_eV_per_atom": -1.02, "energy_above_hull_meV_per_atom": 13, "cohesive_energy_eV_per_atom": 3.65, "band_gap_eV": 0.53, "gap_is_direct": false, "least_direct_gap_eV": 0.72, "density_g_per_cm3": 5.66, "volume_Å3_per_atom": 37.52, "magnetic_order": "none", "formation_energy_with_spin_orbit_eV_per_atom": -1.015, "band_gap_with_spin_orbit_eV": 0.3, "least_direct_gap_with_spin_orbit_eV": 0.57, "dimensions_of_bonding": 3, "is_polar": false, "nearest_neighbours_Å": {"Pa–Te": 2.93, "Tl–Te": 3.33, "K–Te": 3.39}, "neighbours": {"K1": "6 Te (4 at 3.65 and 2 at 3.75 Å) [KTe₆ octahedron, angles 78 to 102°]", "K2": "6 Te (2 at 3.39 and 4 at 3.41 Å) [KTe₆ octahedron, angles 79 to 101°]", "Tl": "6 Te (2 at 3.33 and 4 at 3.35 Å) [TlTe₆ octahedron, angles 78 to 102°]", "Pa": "6 Te (2 at 2.93 and 4 at 3.08 Å) [PaTe₆ octahedron, angles 84 to 96°]", "Te1": "1 Pa at 2.93 Å, 2 Tl at 3.35 Å and 3 K (2 at 3.41 and 1 at 3.75 Å)", "Te2": "2 Pa at 3.08 Å, 1 Tl at 3.33 Å and 3 K (1 at 3.39 and 2 at 3.65 Å)"}, "lowest_mixture_of_other_formulas": [{"formula": "K3PaTe4", "space_group": "P2/c", "share_of_atoms": 0.4, "formation_energy_eV_per_atom": -1.236, "structure_is_by_analogy": true}, {"formula": "K2PaTe3", "space_group": "C2/m", "share_of_atoms": 0.25, "formation_energy_eV_per_atom": -1.274, "structure_is_by_analogy": true}, {"formula": "Tl5Te3", "space_group": "I4/mcm", "share_of_atoms": 0.2, "formation_energy_eV_per_atom": -0.338, "structure_is_from": "the Materials Project"}, {"formula": "KPa2Te6", "space_group": "Amm2", "share_of_atoms": 0.15, "formation_energy_eV_per_atom": -1.019, "structure_is_by_analogy": true}], "energy_above_that_mixture_meV_per_atom": 13}, "structure": {"cell": {"a": 8.23, "b": 4.587, "c": 8.335, "beta": 107.46}, "sites": [["K", "1a", 0, 0, 0], ["K", "1f", 0, 0.5, 0.5], ["Tl", "1e", 0.5, 0.5, 0], ["Pa", "1g", 0.5, 0, 0.5], ["Te", "2m", 0.2861, 0, 0.7244], ["Te", "2n", 0.2925, 0.5, 0.287]], "relaxed_in": "r²SCAN+rVV10", "before_relaxation": {"source": "a calculated one from the Alexandria database", "space_group": "P2/m", "cell": {"a": 8.37, "b": 4.643, "c": 8.447, "beta": 107.47}, "sites": [["K", "1a", 0, 0, 0], ["K", "1f", 0, 0.5, 0.5], ["Tl", "1e", 0.5, 0.5, 0], ["Pa", "1g", 0.5, 0, 0.5], ["Te", "2m", 0.2889, 0, 0.7222], ["Te", "2n", 0.297, 0.5, 0.2909]]}}, "notes_on_the_results": {"notes": ["With a gap as narrow as this crystal's, r²SCAN+rVV10 can put the wrong valley lowest, as it does in Ge.", "Through its 6 Te, Tl shares edges with 2 Tl and 4 Pa. Through its 6 Te, Pa shares edges with 4 Tl and 2 Pa. That count leaves out K.", "No moments survive from a start with parallel spins.", "The band gap is indirect, from the zone-boundary point k = (0, 0, 0.5) to the zone-boundary point k = (0.5, 0.5, −0.5). The least direct gap lies at the zone-boundary point k = (0, 0, 0.5). Here k is in the reciprocal axes of the conventional cell."]}, "run_times": {"relaxation_and_ground_state": ["The learned potential PET-MAD, first guess at the structure, which DFT may not use (8 atoms): 6 s on 4 vCPUs (AMD EPYC).", "r²SCAN+rVV10 single point, 3 runs (8 atoms): from 9 s (48 k-points) to 16 s (128 k-points) on 4 vCPUs (Intel Xeon), summing to 40 s.", "r²SCAN+rVV10 relaxation, 2 runs (8 atoms): 11 s (120 k-points, 2 steps) and 14 s (60 k-points, 8 steps) on 16 vCPUs (Intel Xeon).", "r²SCAN+rVV10 single point with band energies (8 atoms, 80 k-points, bands at 139 k-points): 10 s on 16 vCPUs (Intel Xeon).", "r²SCAN+rVV10 single point with band energies (8 atoms, 80 k-points, bands at 21 k-points): 16 s on 4 vCPUs (Intel Xeon).", "r²SCAN+rVV10+SOC single point with band energies, 2 runs (8 atoms, 48 k-points): 9 s (with a search for the band edges over many further k-points) and 14 s (bands at 13 k-points) on 16 vCPUs.", "Together these used 20 vCPU-minutes."]}}